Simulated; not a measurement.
{"formula": "Na3TmSc2Se6", "space_group": "C2/m", "property": "relaxed structure and formation energy", "method": {"name": "r²SCAN", "program": "our DFT code", "known_error": "On compounds of trivalent lanthanides with 4f in the core in our tests, it missed measured volumes by 1.5% and five formation enthalpies by 0.1 eV per atom on average. Its competing phases and elements may have used any of our builds. Put on one zero, their energies agreed within 0.13 meV per atom in nine of ten, but about one magnetic run in fifty ended in another state."}, "notes": ["A learned potential took the relaxation's first steps, and DFT finished it. No distortion of lower symmetry was looked for, except any that an order of spins or orbitals brings, so the crystal may be unstable against one.", "The hull is built from a list of measured and predicted phases of these elements, in the same method. Most of those were relaxed by a learned potential and then loosely by DFT, which in a few left the potential's cell as it was.", "A label such as Na1 counts that element's sites, in the structure's order.", "The formation energy is relative to bcc Na, hcp Tm (taken without spin, though weak 5d moments would lower that metal by about 25 meV per atom in r²SCAN with 4f frozen), hcp Sc (ferromagnetic in r²SCAN, unlike the real metal; the moments lower that metal by about 40 meV per Sc atom) and trigonal Se.", "Our list of phases has no other structure of this formula, so none was compared.", "Tm is calculated as trivalent, with its 4f electrons held in the core, so their moment and levels are left out. Its PAW file is pslibrary's, regenerated with an added f projector that was set by agreement with VASP.", "Holding 4f in the core leaves false steps in formation energy from one lanthanide to the next. The energy above the hull mostly cancels these steps. A frozen 4f shell overstates the lanthanides' contraction. In our r²SCAN tests against measured cells, insulators' volumes were typically 2% too large with Pr or Nd and 1 to 2% too small with Dy to Tm, against 0.5% too large with Y, La or Lu. Tm's empty 4f level may really lie below the conduction band, and narrow the gap.", "The gap in r²SCAN is typically 20 to 30% too narrow, by our tests."], "structure": {"cell": {"a": 6.886, "b": 11.929, "c": 7.264, "beta": 108.44}, "sites": [["Na", "2a", 0, 0, 0], ["Na", "4g", 0, 0.3349, 0], ["Tm", "2d", 0, 0.5, 0.5], ["Sc", "4h", 0, 0.1669, 0.5], ["Se", "4i", 0.2324, 0, 0.7224], ["Se", "8j", 0.2451, 0.3291, 0.7222]], "relaxed_in": "r²SCAN", "before_relaxation": {"source": "a calculated one from the Alexandria database", "space_group": "C2/m", "cell": {"a": 6.919, "b": 11.986, "c": 7.343, "beta": 108.33}, "sites": [["Na", "2a", 0, 0, 0], ["Na", "4g", 0, 0.335, 0], ["Tm", "2d", 0, 0.5, 0.5], ["Sc", "4h", 0, 0.167, 0.5], ["Se", "4i", 0.2314, 0, 0.7212], ["Se", "8j", 0.245, 0.3289, 0.721]]}}, "values": {"formation_energy_eV_per_atom": -1.888, "energy_above_hull_meV_per_atom": 3, "band_gap_eV": 1.82, "gap_is_direct": false, "least_direct_gap_eV": 2.39, "density_g_per_cm3": 4.7, "volume_Å3_per_atom": 23.59, "magnetic_order_without_4f_moments": "none", "dimensions_of_bonding": 3, "is_polar": false, "nearest_neighbours_Å": {"Sc–Se": 2.73, "Tm–Se": 2.81, "Na–Se": 2.94}, "neighbours": {"Na1": "6 Se (2 at 2.94 and 4 at 3.01 Å) [NaSe₆ octahedron, angles 82 to 98°]", "Na2": "6 Se (2 at 2.96, 2 at 3.00 and 2 at 3.01 Å) [NaSe₆ octahedron, angles 82 to 98°]", "Tm": "6 Se at 2.81 Å [TmSe₆ octahedron, angles 87 to 93°]", "Sc": "6 Se (2 at 2.73 and 4 at 2.74 Å) [ScSe₆ octahedron]", "Se1": "2 Sc at 2.74 Å, 1 Tm at 2.81 Å and 3 Na (1 at 2.94 and 2 at 3.00 Å)", "Se2": "2 Sc at 2.73 and 2.74 Å, 1 Tm at 2.81 Å and 3 Na (1 at 2.96 and 2 at 3.01 Å)"}, "shortest_distances_of_other_pairs_Å": {"Na–Na": 3.94, "Sc–Sc": 3.97, "Tm–Sc": 3.97}, "lowest_mixture_of_other_formulas": [{"formula": "NaScSe2", "space_group": "R-3m", "share_of_atoms": 0.667, "formation_energy_eV_per_atom": -1.843, "structure_is_by_analogy": true}, {"formula": "NaTmSe2", "space_group": "R-3m", "share_of_atoms": 0.333, "formation_energy_eV_per_atom": -1.989, "structure_is_by_analogy": true}], "energy_above_that_mixture_meV_per_atom": 3}, "notes_on_the_results": {"notes": ["Through its 6 Se, each Na shares edges with 6 Na, 2 Tm and 4 Sc, and corners with 2 Tm and 4 Sc. Through its 6 Se, Tm shares edges with 6 Na and 6 Sc, and corners with 6 Na. Through its 6 Se, Sc shares edges with 6 Na, 3 Tm and 3 Sc, and corners with 6 Na.", "No moments survive from a start with parallel spins.", "The band gap is indirect, from Γ to the zone-boundary point k = (0, 1, 0). The least direct gap lies at a point near k = (0.01, 0.76, 0). Here k is in the reciprocal axes of the conventional cell."]}, "run_times": {"relaxation_and_ground_state": ["The learned potential PET-OMat, first guess at the structure, which DFT may not use (12 atoms): 11 s on 4 vCPUs (Intel Xeon).", "Our DFT code, r²SCAN single point (12 atoms, 36 k-points, spin-polarised): 22 s on 4 vCPUs (Intel Xeon).", "Our DFT code, r²SCAN single point (12 atoms, 180 k-points): 10 s on 16 vCPUs (Intel Xeon).", "Our DFT code, r²SCAN relaxation (12 atoms, 36 k-points, 5 steps): 23 s on 4 vCPUs (Intel Xeon).", "Our DFT code, r²SCAN single point with band energies (12 atoms, 36 k-points, bands at 64 k-points): 11 s on 16 vCPUs (Intel Xeon).", "Our DFT code, r²SCAN single point with band energies, 2 runs (12 atoms, 36 k-points): 21 s (bands at 32 k-points) and 22 s (bands at 15 k-points) on 4 vCPUs (Intel Xeon).", "Together these used 12 vCPU-minutes."]}}